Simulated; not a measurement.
{"formula": "Pt2CuSn4", "space_group": "R-3m", "property": "orbital make-up of the electronic states", "method": {"name": "r²SCAN, with Löwdin's projections of the states", "program": "our DFT code", "known_error": "In our tests on 61 crystals, our DFT code and VASP agreed within 0.05 eV on a centre and 1 point on a share nine times in ten, but another choice of orbitals often changes a share by 10 to 60% of itself, and typically moves a centre by 0.1 eV, or by 0.3 for an early metal's d and 0.7 for a metal's p."}, "notes": ["Our DFT code projects the states on free atoms' orbitals, made orthogonal by Löwdin's method, and our own script averages over energy, so counts and shares are approximate.", "A shell's centre is the mean energy of the middle 80% of its filled states, over all its element's atoms, and its marks are the means around their 10% and 90% points. Its count includes its share of the bonds, so a formally empty shell has one too.", "Energies are from the Fermi level, and states are counted down to −12 eV, or −17 for Sn 5s and Sn 5p. A shell may have gaps between its marks, so its centre is a mean and needn't be a level. Weight in a distant band can pull a mark far out, and the centre too.", "Densities of states are of both spins, and are converged to about 5%, except beside narrow peaks and in dips. Those at the Fermi level are averaged over about 0.1 eV, so beside a steep edge they take in its tail.", "The rest of the states lies in shells that aren't named, such as most elements' outer s, or in no orbital, as between the atoms. Most metals' empty p shells aren't projected on, so their neighbours' counts and shares take in part of that weight.", "These states are calculated without spin–orbit coupling, which would split Pt 5d and Sn 5p."], "structure": {"cell": {"a": 4.339, "c": 26.901}, "sites": [["Pt", "6c", 0, 0, 0.0958], ["Cu", "3a", 0, 0, 0], ["Sn", "6c", 0, 0, 0.2014], ["Sn", "6c", 0, 0, 0.3802]], "relaxed_in": "r²SCAN", "starting_structure": "a calculated one from the Alexandria database"}, "values": {"filled_shells": {"Pt 5d": {"electrons_per_atom": 9.0, "centre_eV": -4.0, "lower_mark_eV": -5.8, "upper_mark_eV": -2.2}, "Cu 3d": {"electrons_per_atom": 9.7, "centre_eV": -3.25, "lower_mark_eV": -4.5, "upper_mark_eV": -2.3}, "Sn 5s": {"electrons_per_atom": 1.5, "centre_eV": -7.51, "lower_mark_eV": -10.3, "upper_mark_eV": -2.0}, "Sn 5p": {"electrons_per_atom": 2.6, "centre_eV": -3.74, "lower_mark_eV": -8.0, "upper_mark_eV": -0.7}}, "states_at_the_fermi_level_per_eV_per_atom": 0.34, "mean_states_per_eV_per_atom_in_ranges_from_the_fermi_level": {"−1.5 to 0 eV": 0.4, "−0.3 to 0 eV": 0.32, "0 to 0.3 eV": 0.36, "0 to 1.5 eV": 0.34}, "shares_at_the_fermi_level_percent": {"Sn 5p": 55, "Pt 5d": 16, "Sn 5s": 14, "Cu 3d": 6, "the rest": 9}, "states_at_the_fermi_level_per_eV_per_atom_of_its_element": {"Pt 5d": 0.19, "Cu 3d": 0.14, "Sn 5s": 0.085, "Sn 5p": 0.33}}, "ground_state": {"method": "r²SCAN", "program": "our DFT code", "energy_above_hull_meV_per_atom": 12, "magnetic_order": "none"}, "notes_on_the_results": {"notes": ["Within 1.5 eV of the Fermi level the density of states, per eV and atom and averaged over about 0.1 eV, is highest (0.54) at the lower end of that range. Within 1.5 eV of the Fermi level it is lowest (0.29) at +0.70 eV."]}, "run_times": {"this_property": ["Our DFT code, r²SCAN single point with density of states (7 atoms, 10×10×10 k-mesh, 18×18×18 k-mesh for the density of states): 29 s on 16 vCPUs (AMD EPYC)."]}}